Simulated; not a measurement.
{"formula": "Li3TlTiS4", "space_group": "P-43m", "property": "point defect", "of": {"defect": "Ti on Li's site"}, "method": {"name": "r²SCAN+rVV10 supercell at one k-point, searched from several starting structures in PBEsol, corrected for its size, and set against HSE06's band edges", "program": "VASP 6.6.1, with our DFT code for the band edges and the permittivity, our DFT code for the search for higher spins, and pydefect 0.10.1 for the correction"}, "notes": ["Charges from +3 to −1 were calculated, in a supercell of 54 atoms whose images lie 10.5 Å apart. There, at one mean-value k-point, away from Γ, VASP relaxed 16 defect structures with PBEsol, and then, with r²SCAN+rVV10, the best at each charge that the defect held. A relaxation stops, often at its first step in the second functional, once it is predicted to gain under 4 meV more in the first or 8 meV in the second, and that gain is counted. One that runs out of steps may have up to 50 meV left. The size correction (after Kumagai and Oba) uses a static permittivity of 7.6.", "The remaining notes are on the crystal's structure and ground state.", "The gap in r²SCAN+rVV10 is typically 20 to 30% too narrow, by our tests."], "caution": "Some of these results are doubtful; see the notes after them.", "values": {"host_band_gap_eV": 3.6, "stable_charges": [3, 2, 1, 0, -1], "transition_levels": [{"charges": "+3/+2", "above_valence_band_eV": 0.25, "below_conduction_band_eV": 3.36}, {"charges": "+2/+1", "above_valence_band_eV": 0.91, "below_conduction_band_eV": 2.7}, {"charges": "+1/0", "above_valence_band_eV": 2.61, "below_conduction_band_eV": 1.0}, {"charges": "0/-1", "above_valence_band_eV": 3.29, "below_conduction_band_eV": 0.31}], "formation_energy_with_fermi_level_at_valence_band_top_eV": {"+3": -1.64, "+2": -1.39, "+1": -0.49, "0": 2.12, "-1": 5.42}, "formation_energy_with_fermi_level_in_mid_gap_eV": 1.31, "growth_for_these_energies": {"favours_the_defect": "most", "chemical_potentials_from_elements_at_0_K_eV": {"Ti": -2.76, "Li": -1.74}, "in_equilibrium_with": ["the phases into which the crystal would decompose, in its place", "solid Li₂TiS₃ from Alexandria", "solid LiTiS₂ from the Materials Project"]}, "opposite_growth": {"chemical_potentials_from_elements_at_0_K_eV": {"Ti": -4.7, "Li": -2.22}, "in_equilibrium_with": ["the phases into which the crystal would decompose, in its place", "solid Li₂S from the Materials Project", "solid Li₂TiS₃ from Alexandria", "solid Tl₄TiS₄ from the Materials Project", "solid LiTlS₂ (structure by analogy)"], "adds_to_formation_energy_eV": 1.45}, "unpaired_electrons": {"+3": 0, "+2": 1, "+1": 2, "0": null, "-1": 0}, "capture_of_a_carrier": {"charge_before": 0, "captures": "hole", "zero_phonon_line_eV": 2.61, "relaxation_energy_eV": 0.27, "mean_phonon_energy_meV": 49, "huang_rhys_factor": null, "classical_barrier_to_nonradiative_capture_eV": null, "emission_peak_if_radiative_eV": 2.33, "emission_width_at_300_K_eV": 0.32}}, "structure": {"cell": {"a": 6.075}, "sites": [["Li", "3c", 0, 0.5, 0.5], ["Tl", "1a", 0, 0, 0], ["Ti", "1b", 0.5, 0.5, 0.5], ["S", "4e", 0.2869, 0.2869, 0.2869]], "relaxed_in": "r²SCAN+rVV10", "starting_structure": "a calculated one, made by putting other elements into a structure from the Materials Project or the Crystallography Open Database and relaxing it with the learned potential PET-OMat"}, "ground_state": {"method": "r²SCAN+rVV10", "program": "our DFT code", "energy_above_hull_meV_per_atom": 75, "magnetic_order": "none"}, "notes_on_the_results": {"notes": ["Aligned by the mean electrostatic potential, HSE06's valence-band top lies 0.31 eV below r²SCAN+rVV10's, and its conduction-band bottom 0.39 eV above r²SCAN+rVV10's, whose gap is 2.91 eV with the supercell's settings. These values leave out spin–orbit coupling. Unless it is said below, a deep level stays put while those edges move, so its depth changes by that edge's shift.", "At a charge of +3, it has 4 S at 2.28 Å and 2 Ti at 3.08 Å, where Li had 4 S at 2.53 Å and 2 Ti at 3.04 Å. At a charge of +2, with one unpaired electron and 61% of the atoms' spin on one Ti, it has 4 S at 2.34 Å and 2 Ti at 3.01 Å, where Li had 4 S at 2.53 Å and 2 Ti at 3.04 Å. At a charge of +1, with two unpaired electrons and 54% of the atoms' spin on one Ti, it has 4 S at 2.38 Å and 2 Ti at 3.02 Å, where Li had 4 S at 2.53 Å and 2 Ti at 3.04 Å. At a charge of 0, with three unpaired electrons and 91% of the atoms' spin on three Ti, it has 4 S at 2.41 Å and 2 Ti at 3.03 Å, where Li had 4 S at 2.53 Å and 2 Ti at 3.04 Å. At a charge of −1, it has 4 S at 2.40 Å and 2 Ti at 2.96 Å, where Li had 4 S at 2.53 Å and 2 Ti at 3.04 Å.", "These energies put the crystal 75 meV per atom above its competing phases of other formulas, so it is taken as level with them, which narrows the chemical potentials' range or fixes them.", "Where a closed shell's last filled and first empty orbitals lay close in energy and were at least partly localised, our DFT code relaxed it in r²SCAN+rVV10 both without spin and as a triplet. For the charge of −1, where they lay 0.34 eV apart, the triplet lies 0.49 eV higher than the closed shell once the spread carriers have moved with the band edges (0.11 eV higher before). No state with opposed spins and no net moment was sought.", "At a charge of 0 the defect can capture a hole from the valence-band top, which frees 2.61 eV. The atoms then move, by 2.2 amu^½ Å in mass-weighted distance, and give 0.27 eV to phonons, so the emission peaks at 2.33 eV. Of that relaxation, 0.18 eV is the correction for the cell's size, mostly for the ions' polarisation beyond it. The motion and its forces are only those within the cell. By the forces that set off that motion, the phonons' mean energy is 49 meV. That makes the band 0.27 eV wide at half its height in the cold, and 0.32 eV at 300 K. The classical barrier to capture and the Huang–Rhys factor are too sensitive to the small forces that were left on the initial structure to be given. Any error in HSE06's gap passes into these energies. Stiff modes rule the phonons' mean energy, so a Huang–Rhys factor made from it would be a lower bound. This isn't the light of a transition within Ti's own d or f shells, which wasn't calculated. The hole is taken from its band's edge, though by this method it first traps itself in this crystal, by 0.55 eV, which would lower the zero-phonon line by as much. In our tests in GaN, this method's emission peaks were 0.15 to 0.9 eV too low.", "Where Ti has a partly filled d or f shell, its levels are less sure, since r²SCAN misplaces such a shell. The spin isn't settled, since with one unpaired electron the charge of 0 lies only about 0.01 eV higher than with three. That near the valence-band top, and at so high a charge, (+3/+2) may not lie in the gap at all, given the error of the correction for the cell's size.", "With the Fermi level less than 0.70 eV above the valence-band top its energy is below zero, so it would form until it had pushed the Fermi level back. No growth is in equilibrium with so unstable a crystal. Its own atoms' chemical potentials are on average 0.08 eV higher than those that are used, and one element's may be many times that, which would shift the formation energies, but not the levels.", "The size correction reaches 2.4 eV, so the energy at a charge of +3 is less sure. The level (+3/+2) lies inside r²SCAN's own valence band, and would leave the gap if it moved with that edge to HSE06's. The level (0/−1) lies inside r²SCAN's own conduction band, and would leave the gap if it moved with that edge to HSE06's. By this method, the last hole at a charge of +3 is bound hardly more deeply, if at all, than one that traps itself in the perfect crystal, which gains 0.55 eV with its self-interaction avoided. So it may belong or pass to the host, and that charge may not be stable. Each charge's spin was chosen at a k-point that splits degenerate levels, and in PBEsol unless another came close there or a triplet was run as above, so a higher one may be the true one. Only the nearest neighbours are listed, so longer bonds may be left out. In such a compound of Tl, HSE06's gap may be too wide as well as too narrow, and the levels' depths err with it. The edges' error also passes into the formation energies of charged states, and of those with a shallow or localised carrier."], "on_the_method": {"known_error": "This sort of defect wasn't checked systematically, but donors' levels deeper than 0.1 eV were 0.4 eV from measured ones on average, and anion vacancies' 0.6 eV; formation energies were 0.5 eV off for Schottky and Frenkel pairs, nearly all in halides, and a like calculation of neutral oxygen vacancies was 0.8 eV off."}}, "run_times": {"this_property": ["Our DFT code, r²SCAN single point, 2 runs (9 atoms): 7 s (256 k-points) and 8 s (54 k-points) on 4 vCPUs (AMD EPYC).", "Our DFT code, r²SCAN single point with band energies, 3 runs (9 atoms): from 8 s (54 k-points, bands at 19 k-points) to 8 s (5×5×5 k-mesh, bands at 4 k-points) on 4 vCPUs, summing to 24 s.", "Our DFT code, HSE06 single point with band energies, 2 runs (9 atoms, 54 k-points): 23 s (bands at 2 k-points) and 30 s (bands at 1 k-point) on 16 vCPUs (Intel Xeon).", "Our DFT code, r²SCAN DFPT Γ-point phonons, permittivity and Born charges with their ground state (9 atoms, 5×5×5 k-mesh, further k-points of its own for the field's response): 20 s on 16 vCPUs (Intel Xeon).", "pydefect, finite-size charge corrections, 20 runs: 2 to 4 s each on 4 vCPUs (AMD EPYC), summing to 48 s.", "Our DFT code, r²SCAN+rVV10 relaxation of a supercell's atoms, to compare its spins, 2 runs (54 atoms, 1 k-point, 2 steps): 83 s and 3.1 min (spin-polarised) on 4 vCPUs (Intel Xeon).", "Its runs, timed or not, include those on the perfect crystal, and any on an element, but not those behind its hull of competing phases."]}}